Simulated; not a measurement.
{"title": "HCl turning OH into H₂O, on bare NiO(100) (after 1 HCl)", "sort": "an anion's removal by an acid", "process": "chemical etching, by neutral molecules or atoms in a vacuum, with no ions, light or solvent", "equation": "*Ni + *OH + HCl(g) → *Ni–Cl + H₂O(g)", "notation": "A star marks an atom that is bound to the rest of the solid, a dot a dangling bond, and (g) one molecule or atom in the gas. A cation is written with every halogen that touches it, shared ones included, and without its other anions, so that isn't its valence.", "surface": "bare NiO(100). The surface had already been through *Ni + *O + HCl(g) → *Ni–Cl + *O–H. Each earlier step gave the lowest such product that a search found, whatever its barrier.", "molecules": ["HCl, hydrogen chloride"], "series": [{"series": "A molecule parts over two of the surface's atoms (the etchant: HCl; the proton's relay: none; the earlier steps: 1 × HCl on one anion; the atoms to which its halves are drawn: a cation and OH)", "what_changes": "the surface and its site", "here": "bare NiO(100); Ni and OH"}, {"series": "A molecule parts over two of the surface's atoms (the etchant: HX; the proton's relay: none; the surface: bare NiO(100); the earlier steps: 1 × HX on one O; the atoms to which its halves are drawn: Ni and OH)", "what_changes": "the halogen X", "here": "Cl"}], "method": {"slab": "The slab was cut from the bulk crystal, with 3 planes, of which the lowest is held. Its (111) planes of Ni have opposed moments, and the lattice is cubic, at that state's relaxed volume. Its back is bare and relaxed. For this record DFT relaxed all but the 32 held atoms of the slab's 98 (Ni₄₈HO₄₈Cl), in a periodic cell of 11.74 by 11.74 Å at 90° (1.38 nm²) that is 22.5 Å high.", "dft": "Plane-wave PAW DFT, with a cutoff of 540 eV (around which the plane waves fade out), the Γ point alone, Gaussian smearing of 0.01 eV and a dipole correction. Each gas is one molecule in a box, at the same cutoff. Structures were converged on r²SCAN+rVV10's own forces, to 0.03 eV/Å unless a doubt says otherwise, by our optimiser, in which a learned potential only chooses the next point. Each energy is then a single point with a search for lower electronic states, magnetic ones included. The values in HSE06-D3(BJ), rev-vdW-DF2, RPBE and ωB97M-V are such single points on r²SCAN+rVV10's structures, and not those methods' own minima or saddles. RPBE has no dispersion term, so can put a state that dispersion binds, as it does a large adsorbed molecule, far too high.", "search": "Paths were searched with the potential PET-MAD (PET-MAD-S 1.6, learned from r²SCAN without spin), with D3(BJ) added. From 4 choices of reacting atoms it relaxed 153 poses with the bonds half made, tried to climb from 6 of them to saddles, and drove the bonds from 16 other starts, and found 12 paths, repeats included. The choices were of these sorts: over two bonded atoms; over two atoms that aren't bonded. 3 of the lowest paths were then tried in DFT. The record gives one that runs downhill from the gas if there is one, and otherwise the lowest, preferring those without side reactions. Each saddle has a negative curvature in DFT, and was followed down on both sides. A lower path, or another reaction altogether, may exist. Any barrier between the gas and the path's start wasn't searched for in DFT. Beside those counts, a second search from 23 new starts, with another learned potential, offered DFT one further path. The path that is given came from it. The lowest product was also sought by a second search, from new starts.", "zero_point_terms": "They are harmonic, from the vibrations of 17 atoms at and around the reacting bonds, with all the others held."}, "known_errors": ["This sort of step hasn't been checked against measurements. Where 17 saddles from the same search were set against experiments, mostly for small molecules on silicon and metals, r²SCAN+rVV10's energy from the gas was off by 0.38 eV on average (70% of their mean size), and too low in 16.", "In a random 44 steps with a whole barrier, a harder search from another seed moved that by a mean 0.04 eV (3%), and lowered no highest saddle by over 0.05 eV, but in two it found only a barrier 0.3 or 0.5 eV (5 or 48%) higher. Of eight with a partial or stray path, it lowered one by 1.05 eV (75% of those barriers' mean). Of 11 with no barrier, it gave a saddle in one. ", "Energies are electronic ones, extrapolated to no smearing, with no zero-point, thermal or entropy terms and no spin–orbit coupling. They hold for this slab and coverage, and the slab's size wasn't varied for this case.", "A surface that earlier steps prepared may not be in its lowest form. "], "doubts": ["No Hubbard U is applied to Ni.", "Some of these results are doubtful; see the notes after them."], "reacting_bonds": {"mechanism_searched": "The molecule's Cl goes to Ni. Its H goes to OH, which leaves as H₂O.", "site_and_mechanism": "over two bonded atoms", "bonds_to_form": ["Ni65–Cl99", "O81–H100"], "bonds_to_break": ["Cl99–H100"], "bonds_free_to_break_or_stay": ["O81–Ni65", "O81–Ni66", "O81–Ni73"]}, "outcome": "One saddle was found on the path. In the adsorbed complex H100 is shared between the acid's own Cl99 and the surface's Cl97, at 1.56 and 1.56 Å, and Cl99 is also bonded to Ni73. That counts as adsorption, by a strong hydrogen bond. Once what leaves is taken away, Cl97 moves by 2.7 Å and bonds to Ni73, Ni66 and Ni65. No path with both motions was calculated, and one may rise higher.", "values": [{"quantity": "barrier", "definition": "The energy of the saddle less that of the adsorbed complex. The path itself starts 0.33 eV above the latter, and no barrier between those two was calculated.", "eV": {"r²SCAN+rVV10": 1.03, "HSE06-D3(BJ)": 1.02, "rev-vdW-DF2": 0.83, "RPBE": 0.78, "ωB97M-V": 1.12}, "agreement": "The slab's 4 methods with dispersion span 0.29 eV, or 28% of r²SCAN+rVV10's value.", "zero_point_term_to_add_eV": {"r²SCAN+rVV10": -0.05}}, {"quantity": "saddle's energy from the gas", "definition": "The energy of the saddle less that of the reactants apart. It's negative where the saddle lies below the gas's level.", "eV": {"r²SCAN+rVV10": 0.06, "HSE06-D3(BJ)": 0.16, "rev-vdW-DF2": -0.02, "RPBE": 0.42, "ωB97M-V": 0.37}, "agreement": "The slab's 4 methods with dispersion lie on both sides of zero, and span 0.39 eV. RPBE, without dispersion, has the same sign as r²SCAN+rVV10.", "zero_point_term_to_add_eV": {"r²SCAN+rVV10": -0.04}}, {"quantity": "reverse barrier", "definition": "The energy of the saddle less that of the path's end.", "eV": {"r²SCAN+rVV10": 0.09, "HSE06-D3(BJ)": 0.1, "rev-vdW-DF2": 0.22, "RPBE": 0.25, "ωB97M-V": 0.08}, "agreement": "The slab's 4 methods with dispersion span 0.14 eV.", "zero_point_term_to_add_eV": {"r²SCAN+rVV10": -0.1}}, {"quantity": "adsorption energy", "definition": "The energy of the adsorbed complex less that of the reactants apart. It's negative where the gas binds, before it reacts. Only places near the reacting sites were searched.", "eV": {"r²SCAN+rVV10": -0.97, "HSE06-D3(BJ)": -0.86, "rev-vdW-DF2": -0.85, "RPBE": -0.36, "ωB97M-V": -0.75}, "agreement": "The slab's 4 methods with dispersion agree on the sign, and span 0.22 eV, or 23% of r²SCAN+rVV10's value. RPBE, without dispersion, has the same sign as r²SCAN+rVV10.", "zero_point_term_to_add_eV": {"r²SCAN+rVV10": 0.01}}, {"quantity": "reaction energy", "definition": "The energy of the products apart less that of the reactants apart. It's negative where the step releases energy. The surface after was relaxed from this path's end, and may not be in its lowest form.", "eV": {"r²SCAN+rVV10": 0.01, "HSE06-D3(BJ)": -0.03, "rev-vdW-DF2": -0.31, "RPBE": -0.23, "ωB97M-V": 0.18}, "agreement": "The slab's 4 methods with dispersion disagree on the sign, and span 0.49 eV.", "zero_point_term_to_add_eV": {"r²SCAN+rVV10": 0.06}}, {"quantity": "reaction energy to the lowest product found", "definition": "The same equation's energy, to the lowest product of a separate search over sites and conformers, which a learned potential proposed and DFT relaxed. No path to that product was calculated. This case's series take this value. Its route or site: over two bonded atoms. In it Ni65 is bonded to O96, O49, O93, O84 and Cl99; Ni66 is bonded to O94, O50, O82, O93 and Cl99; Ni73 is bonded to O92, O89, O57, O84 and Cl99; Cl99 is bonded to Ni66, Ni73, Ni65 and Ni74. The lowest product also has Ni70–Cl97 formed, which its energy includes.", "eV": {"r²SCAN+rVV10": -0.08, "HSE06-D3(BJ)": -0.07, "rev-vdW-DF2": -0.51, "RPBE": -0.39, "ωB97M-V": 0.12}, "agreement": "The slab's 4 methods with dispersion disagree on the sign, and span 0.63 eV. RPBE, without dispersion, has the same sign as r²SCAN+rVV10."}, {"quantity": "reaction energy before anything leaves", "definition": "The energy of the path's end less that of the reactants apart.", "eV": {"r²SCAN+rVV10": -0.03, "HSE06-D3(BJ)": 0.06, "rev-vdW-DF2": -0.24, "RPBE": 0.17, "ωB97M-V": 0.29}, "agreement": "The slab's 4 methods with dispersion disagree on the sign, and span 0.53 eV.", "zero_point_term_to_add_eV": {"r²SCAN+rVV10": 0.07}}, {"quantity": "desorption energy of what leaves", "definition": "The energy of the products apart less that of the path's end. It includes the surface's relaxation afterwards, and no barrier to it was searched for.", "eV": {"r²SCAN+rVV10": 0.04, "HSE06-D3(BJ)": -0.09, "rev-vdW-DF2": -0.06, "RPBE": -0.4, "ωB97M-V": -0.11}, "agreement": "The slab's 4 methods with dispersion disagree on the sign, and span 0.15 eV. RPBE, without dispersion, has the opposite sign to r²SCAN+rVV10.", "zero_point_term_to_add_eV": {"r²SCAN+rVV10": -0.01}}], "rate_constants": {"about": "log₁₀ of rates in s⁻¹ over one saddle at one site, by harmonic transition-state theory. Each takes its method's energies, and r²SCAN+rVV10's quantum vibrations of the atoms that the zero-point terms cover, with those under 50 cm⁻¹ raised to that. The spread is that of the methods with dispersion. It isn't the whole error, since tunnelling, other paths, anharmonic motion and the other atoms' entropy are left out. None is given where a barrier is too low for the theory, or from a molecule that the method binds by under 3kT. They haven't been checked against measurements, and aren't rates of growth or etching.", "tables": [{"of": "From the gas over the saddle. It's for a free site and an ideal gas at 1 Torr, and holds while adsorbed molecules mostly desorb again. None is given where they would mostly fill the site.", "rates": [{"celsius": 250, "log10_per_second": {"r²SCAN+rVV10": 2.6, "HSE06-D3(BJ)": 1.7, "rev-vdW-DF2": 3.4, "RPBE": -0.9, "ωB97M-V": -0.3}, "spread_in_decades": 3.7}, {"celsius": 600, "log10_per_second": {"r²SCAN+rVV10": 2.8, "HSE06-D3(BJ)": 2.3, "rev-vdW-DF2": 3.3, "RPBE": 0.7, "ωB97M-V": 1.1}, "spread_in_decades": 2.2}]}, {"of": "From the adsorbed complex over the saddle. The molecule can desorb instead, so this doesn't rank gases by how readily they react.", "rates": [{"celsius": 25, "log10_per_second": {"r²SCAN+rVV10": -3.6, "HSE06-D3(BJ)": -3.6, "rev-vdW-DF2": -0.3, "RPBE": 0.5, "ωB97M-V": -5.2}, "spread_in_decades": 4.9}, {"celsius": 250, "log10_per_second": {"r²SCAN+rVV10": 3.6, "HSE06-D3(BJ)": 3.6, "rev-vdW-DF2": 5.5, "RPBE": 5.9, "ωB97M-V": 2.7}, "spread_in_decades": 2.8}, {"celsius": 600, "log10_per_second": {"r²SCAN+rVV10": 7.4, "HSE06-D3(BJ)": 7.4, "rev-vdW-DF2": 8.5, "RPBE": 8.8, "ωB97M-V": 6.9}, "spread_in_decades": 1.6}]}]}, "notes": ["HSE06-D3(BJ)'s values are less sure, since the program warned of the surface before the step, the saddle, the path's end, the adsorbed complex and the surface after the step (dispersion reference change).", "D3's coefficients for Ni switch near these structures, by a step of about 0.07 eV for each such atom, so HSE06-D3(BJ)'s values, and any that build on them, are less sure."], "states": {"about": "All of these are r²SCAN+rVV10's, unless a key names another method. An atom's number is its place in the cell, and a bonded neighbour is any atom within about 1.3 times the sum of the covalent radii, which at a saddle can be a mere contact. Energies count from the surface before the step, with any arriving gas far away. An imaginary wavenumber is from DFT's curvature along a direction that the optimiser's model gave, so its size is a lower limit. Stiff vibrations are the harmonic ones above 1300 cm⁻¹, of the atoms around the reacting bonds alone. Atoms' moments are Hirshfeld's. A slab's gap and edges are those of the whole thin slab at its k-points, surface states and underside included, so they aren't the material's own. Where a molecule has no bound empty level, its LUMO is a state of its box. The dipole is the whole cell's, and is positive where its positive end is on top.", "in_order": [{"state": "the surface before the step", "is": "a minimum", "lengths_Å": {"O81–Ni65": 2.04, "O81–Ni66": 2.16, "O81–Ni73": 2.16}, "stiff_vibrations_per_cm": [3006], "bonded_neighbours_Å": {"Ni65": "O96 2.00, O81 2.04, O49 2.05, O93 2.08, O84 2.09", "Ni66": "O94 2.02, O50 2.04, O82 2.07, O93 2.08, O81 2.16", "Ni73": "O92 2.02, O57 2.04, O89 2.07, O84 2.08, O81 2.16", "O81": "H98 1.00, Ni65 2.04, Ni73 2.16, Ni66 2.16"}, "bader_charges_e": {"Ni65": 1.25, "Ni66": 1.25, "Ni73": 1.25, "O81": -1.29}, "moments_muB": {"cell": 0.0, "Ni10": -1.61, "Ni70": -1.61, "Ni3": 1.6, "Ni1": 1.6}, "gap_eV": {"r²SCAN+rVV10": 1.8, "HSE06-D3(BJ)": 3.63}, "band_edges_from_the_vacuum_eV": {"r²SCAN+rVV10": {"highest_filled": -5.47, "lowest_empty": -3.67}, "HSE06-D3(BJ)": {"highest_filled": -6.41, "lowest_empty": -2.77}}, "dipole_e_Å": -0.57}, {"state": "the arriving gas", "is": "a molecule of HCl", "lengths_Å": {"Cl99–H100": 1.28}, "stiff_vibrations_per_cm": [2974], "bonded_neighbours_Å": {"Cl99": "H100 1.28", "H100": "Cl99 1.28"}, "bader_charges_e": {"Cl99": -0.29, "H100": 0.29}, "homo_lumo_gap_eV": {"r²SCAN+rVV10": 7.77, "HSE06-D3(BJ)": 8.29}}, {"state": "the adsorbed complex", "is": "a minimum off the path, the lowest that was found with the gas whole or only sharing its H, which may lie at another site", "energy_eV": -0.97, "lengths_Å": {"Cl99–H100": 1.56, "H100–Cl97": 1.56, "Cl99–Ni73": 2.38}, "stiff_vibrations_per_cm": [3635], "bonded_neighbours_Å": {"Ni73": "O92 2.03, O89 2.10, O84 2.11, O57 2.14, Cl99 2.38", "Cl97": "H100 1.56, Ni74 2.38", "Cl99": "H100 1.56, Ni73 2.38", "H100": "Cl99 1.56, Cl97 1.56"}, "bader_charges_e": {"Ni73": 1.24, "Cl97": -0.55, "Cl99": -0.55, "H100": 0.41, "sum over the atoms from the gas": -0.14}, "moments_muB": {"cell": 0.0, "Ni10": -1.61, "Ni9": -1.61, "Ni1": 1.6, "Ni2": 1.6}, "gap_eV": {"r²SCAN+rVV10": 1.78, "HSE06-D3(BJ)": 3.6}, "dipole_e_Å": -0.49, "other_bonds_since_the_reactants": "Ni73–Cl99 and Cl97–H100 formed"}, {"state": "the path's start", "is": "a minimum", "energy_eV": -0.63, "lengths_Å": {"Ni65–Cl99": 2.58, "O81–H100": 2.74, "Cl99–H100": 1.34, "O81–Ni65": 2.06, "O81–Ni66": 2.17, "O81–Ni73": 2.16}}, {"state": "the saddle", "is": "a saddle", "energy_eV": 0.06, "lengths_Å": {"Ni65–Cl99": 2.41, "O81–H100": 1.31, "Cl99–H100": 1.49, "O81–Ni65": 2.29, "O81–Ni66": 2.22, "O81–Ni73": 2.22}, "angles_deg": {"H100–Cl99–Ni65": 57, "O81–Ni65–Cl99": 73, "Cl99–H100–O81": 169, "Ni65–O81–H100": 62, "Ni66–O81–H100": 103, "Ni73–O81–H100": 103}, "imaginary_wavenumber_per_cm": 504, "stiff_vibrations_per_cm": [1532, 2408], "bonded_neighbours_Å": {"Ni65": "O96 1.98, O93 2.09, O84 2.10, O49 2.11, Cl99 2.41", "Ni66": "O94 2.02, O50 2.05, O82 2.07, O93 2.08", "Ni73": "O92 2.02, O57 2.06, O89 2.07, O84 2.08", "O81": "H98 1.04", "Cl99": "H100 1.49, Ni65 2.41", "H100": "Cl99 1.49"}, "bader_charges_e": {"Ni65": 1.24, "Ni66": 1.24, "Ni73": 1.24, "O81": -1.28, "Cl99": -0.54, "H100": 0.48}, "moments_muB": {"cell": 0.0, "Ni1": 1.61, "Ni9": -1.61, "Ni10": -1.61, "Ni66": -1.61}, "gap_eV": {"r²SCAN+rVV10": 1.65, "HSE06-D3(BJ)": 3.57}, "dipole_e_Å": -0.8}, {"state": "the path's end", "is": "a minimum", "energy_eV": -0.03, "lengths_Å": {"Ni65–Cl99": 2.31, "O81–H100": 1.05, "Cl99–H100": 1.8, "O81–Ni65": 2.43, "O81–Ni66": 2.28, "O81–Ni73": 2.31}, "stiff_vibrations_per_cm": [1621, 2140, 2347], "bonded_neighbours_Å": {"Ni65": "O96 1.97, O93 2.10, O84 2.11, O49 2.15, Cl99 2.31", "Ni66": "O94 2.01, O50 2.06, O82 2.07, O93 2.07", "Ni73": "O92 2.01, O57 2.06, O84 2.06, O89 2.07", "O81": "H100 1.05, H98 1.05", "Cl99": "Ni65 2.31", "H100": "O81 1.05"}, "bader_charges_e": {"Ni65": 1.21, "Ni66": 1.24, "Ni73": 1.24, "O81": -1.29, "Cl99": -0.64, "H100": 0.59}, "moments_muB": {"cell": 0.0, "Ni1": 1.61, "Ni9": -1.61, "Ni10": -1.61, "Ni66": -1.61}, "gap_eV": {"r²SCAN+rVV10": 1.51, "HSE06-D3(BJ)": 3.44}, "dipole_e_Å": -0.94}, {"state": "the surface after the step", "is": "a minimum", "lengths_Å": {"Ni65–Cl99": 2.26}, "bonded_neighbours_Å": {"Ni65": "O96 1.99, O93 2.13, O84 2.18, Cl99 2.26, Cl97 2.46", "Ni66": "O94 1.98, O50 2.04, O93 2.06, O82 2.11, Cl97 2.39", "Ni73": "O92 1.98, O57 2.05, O84 2.07, O89 2.11, Cl97 2.39", "Cl99": "Ni65 2.26"}, "bader_charges_e": {"Ni65": 1.2, "Ni66": 1.22, "Ni73": 1.22, "Cl99": -0.67}, "moments_muB": {"cell": 0.0, "Ni10": -1.61, "Ni9": -1.61, "Ni1": 1.6, "Ni2": 1.6}, "gap_eV": {"r²SCAN+rVV10": 1.51, "HSE06-D3(BJ)": 3.38}, "band_edges_from_the_vacuum_eV": {"r²SCAN+rVV10": {"highest_filled": -5.58, "lowest_empty": -4.07}, "HSE06-D3(BJ)": {"highest_filled": -6.46, "lowest_empty": -3.08}}, "dipole_e_Å": -0.76, "other_bonds_since_the_reactants": "Ni65–Cl97, Ni66–Cl97 and Ni73–Cl97 formed"}, {"state": "the leaving gas", "is": "a molecule of H₂O", "lengths_Å": {"O81–H100": 0.96}, "stiff_vibrations_per_cm": [1642, 3811, 3911], "bonded_neighbours_Å": {"O81": "H100 0.96, H98 0.96", "H100": "O81 0.96"}, "bader_charges_e": {"O81": -1.13, "H100": 0.57}, "homo_lumo_gap_eV": {"r²SCAN+rVV10": 7.22, "HSE06-D3(BJ)": 7.97}}]}, "structures": {"about": "Positions in Å of the reacting groups and the atoms that hold them, with the vacuum along +z. The minima and saddles are r²SCAN+rVV10's. The slab is periodic in its plane, so two bonded atoms may be printed a cell apart.", "the path's start": "Ni33 13.20 13.21 8.03; O49 11.74 11.75 8.09; O50 11.74 14.65 8.06; O57 14.65 11.74 8.06; Ni65 11.66 11.68 10.21; Ni66 11.65 14.72 10.09; Ni73 14.71 11.66 10.09; O81 13.12 13.12 10.19; O82 13.16 16.14 10.08; O84 13.20 10.25 10.11; O89 16.13 13.18 10.09; O92 16.14 10.25 10.11; O93 10.23 13.22 10.10; O94 10.23 16.15 10.11; O96 10.23 10.24 10.11; H98 13.34 13.36 11.14; Cl99 11.82 11.83 12.78; H100 12.75 12.78 12.89", "the saddle": "Ni33 13.20 13.21 8.02; O49 11.75 11.76 8.11; O50 11.76 14.63 8.09; O57 14.63 11.77 8.09; Ni65 11.58 11.60 10.20; Ni66 11.69 14.70 10.14; Ni73 14.70 11.70 10.15; O81 13.16 13.17 10.77; O82 13.17 16.14 10.08; O84 13.20 10.27 10.09; O89 16.14 13.18 10.08; O92 16.12 10.27 10.10; O93 10.25 13.20 10.09; O94 10.26 16.13 10.10; O96 10.19 10.20 10.06; H98 13.66 13.68 11.52; Cl99 11.68 11.69 12.61; H100 12.53 12.54 11.73", "the path's end": "Ni33 13.19 13.20 8.02; O49 11.75 11.76 8.11; O50 11.77 14.63 8.10; O57 14.63 11.77 8.10; Ni65 11.55 11.57 10.24; Ni66 11.68 14.71 10.15; Ni73 14.70 11.69 10.16; O81 13.17 13.21 11.00; O82 13.17 16.13 10.09; O84 13.20 10.28 10.09; O89 16.12 13.19 10.09; O92 16.12 10.27 10.10; O93 10.25 13.21 10.08; O94 10.26 16.13 10.10; O96 10.17 10.18 10.03; H98 13.73 13.78 11.69; Cl99 11.50 11.52 12.55; H100 12.62 12.65 11.70"}, "notes_on_the_results": {"doubts": ["The program warned of the lowest product in HSE06-D3(BJ) (dispersion reference change)."]}, "run_times": ["search for the lowest product with the learned potential PET-MAD and D3(BJ), 2 runs (98 to 100 atoms): 137 to 196 s each on 16 vCPUs (Intel Xeon).", "r²SCAN+rVV10 relaxation, with the learned potential PET-MAD choosing the steps, 11 runs (96 to 100 atoms): 168 to 744 s each on 16 vCPUs (AMD EPYC, Intel Xeon).", "r²SCAN+rVV10 single point, with a search for lower electronic states, 14 runs (96 to 100 atoms): 311 to 1,264 s each on 16 vCPUs (AMD EPYC, Intel Xeon, Intel Xeon 6975P-C).", "r²SCAN+rVV10 relaxation of a molecule in the DFT code, with the learned potential PET-MAD choosing the steps, 2 runs (2 to 3 atoms): 11 to 63 s each on 8 vCPUs (AMD EPYC, Intel Xeon).", "r²SCAN+rVV10 single point of a molecule in the DFT code, with a search for lower electronic states, 2 runs (2 to 3 atoms): 15 to 59 s each on 8 vCPUs (AMD EPYC, Intel Xeon).", "relaxations with the learned potential PET-MAD and D3(BJ), 2 runs (97 to 98 atoms): 110 to 197 s each on 8 vCPUs (AMD EPYC).", "search for the step's paths with the learned potential PET-MAD and D3(BJ) (100 atoms): 3,101 s on 16 vCPUs (Intel Xeon).", "starts for a second search with the learned potential PET-MAD and D3(BJ) (100 atoms): 327 s on 8 vCPUs (AMD EPYC).", "searches for saddles and their ends with a learned potential, and not DFT (100 atoms): 83 s on one shared H100.", "single points on a second search's paths with the learned potential PET-MAD and D3(BJ) (100 atoms): 54 s on 4 vCPUs (Intel Xeon).", "r²SCAN+rVV10 search for saddles and their ends in the DFT code, with the learned potential PET-MAD choosing the steps (100 atoms): 4,888 s on 16 vCPUs (Intel Xeon).", "first guesses at the step's saddles with the learned potential PET-MAD and D3(BJ) (100 atoms): 188 s on 16 vCPUs (Intel Xeon).", "relaxations with a learned potential, and not DFT (97 atoms): 20 s on one shared H100.", "checks of the proposed structures with the learned potential PET-MAD and D3(BJ) (100 atoms): 34 s on 8 vCPUs (AMD EPYC).", "rev-vdW-DF2 single point, with a search for lower electronic states, 2 runs (97 to 98 atoms): 372 to 481 s each on 16 vCPUs (AMD EPYC, Intel Xeon 6975P-C).", "RPBE single point, with a search for lower electronic states, 2 runs (97 to 98 atoms): 242 to 610 s each on 16 vCPUs (Intel Xeon, Intel Xeon 6975P-C).", "HSE06-D3(BJ) single point, with a search for lower electronic states, 2 runs (97 to 98 atoms): 22 to 25 s each on one H100.", "ωB97M-V single point, with a search for lower electronic states, 2 runs (97 to 98 atoms): 46 to 62 s each on one H100.", "rev-vdW-DF2 single point of a molecule in the DFT code, with a search for lower electronic states, 2 runs (2 to 3 atoms): 12 to 53 s each on 8 vCPUs (AMD EPYC, Intel Xeon).", "RPBE single point of a molecule in the DFT code, with a search for lower electronic states, 2 runs (2 to 3 atoms): 6 s each on 8 vCPUs (AMD EPYC, AMD EPYC 9755).", "HSE06-D3(BJ) single point of a molecule in the DFT code, with a search for lower electronic states, 2 runs (2 to 3 atoms): 11 to 14 s each on 8 vCPUs (AMD EPYC, AMD EPYC 9755).", "ωB97M-V single point of a molecule in the DFT code, with a search for lower electronic states, 2 runs (2 to 3 atoms): 33 to 175 s each on 8 vCPUs (AMD EPYC, Intel Xeon).", "rev-vdW-DF2 single points on 4 structures in the DFT code, with a search for lower electronic states (100 atoms): 2,727 s on 16 vCPUs (AMD EPYC 9755).", "RPBE single points on 4 structures in the DFT code, with a search for lower electronic states (100 atoms): 2,023 s on 16 vCPUs (AMD EPYC 9755).", "HSE06-D3(BJ) single points on 4 structures in the DFT code, with a search for lower electronic states (100 atoms): 97 s on one H100.", "ωB97M-V single points on 4 structures in the DFT code, with a search for lower electronic states (100 atoms): 197 s on one H100.", "r²SCAN+rVV10 force constants by finite differences in the DFT code, 5 runs (97 to 100 atoms): 1,542 to 3,374 s each on 16 vCPUs (AMD EPYC, AMD EPYC 9755, Intel Xeon).", "r²SCAN+rVV10 force constants by finite differences in the DFT code, 2 runs (2 to 3 atoms): 27 to 176 s each on 8 vCPUs (AMD EPYC, Intel Xeon)."]}